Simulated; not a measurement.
{"film": "Ru", "face": "Ru(10-11)", "precursor": "Ru(acac)2(CO)2", "co_reactants": ["O2"], "abbreviations": {"Hacac": "acetylacetone (enol), C5H8O2", "acac": "acetylacetonate, C5H7O2"}, "about": "A calculated cycle of thermal atomic layer deposition (ALD), in growth on one face of the film itself, so it says nothing of nucleation on another material. Its values are calculated, and use a measurement only where they say so. The precursor and the process may never have been tried, and volatility wasn't calculated. * marks an adsorbed species, (g) a gas and (s) a solid. Formulas show which atoms are joined, and no multiple bonds.", "caveat": "In rev-vdW-DF2's tests of this slab with Cl, CO and an adatom, a finer k-mesh than the energies' moved an energy of adsorption by up to 0.02 eV (1.0%), a wider cell (where the site was the same) by 0.008 eV (0.4%), and more held layers by 0.09 eV (4.8%), where the percentages are of those energies' mean size.", "series": ["Thermal ALD on Ru(10-11) with O2, in which the metal's precursor changes", "Thermal ALD on Ru(10-11) from Ru(acac)2(CO)2, in which the co-reactant changes", "Thermal ALD from Ru(acac)2(CO)2 and O2, in which the film or its face changes"], "conditions": "Ru(acac)2(CO)2 at 10 Pa for 2 s, then O2 at 100 Pa for 10 s, each followed by 5 s in vacuum.", "method": {"slab": "The slab was cut from the crystal at rev-vdW-DF2's lattice (a = 2.711, c = 4.276 Å), and is 6.5 Å thick, with its lowest 50% of atoms held. In rev-vdW-DF2 its surface energy is 10% above that of the lowest face that was tried, (0001).", "dft": "Plane-wave PAW DFT in our DFT code. Each adsorbed fragment and each step was calculated alone on a slab about 11 to 14 Å wide. Learned potentials proposed poses and paths, and rev-vdW-DF2 gave the structures and the adsorbates' harmonic vibrations. r²SCAN+rVV10, optB88-vdW and RPBE are single points on those. optB88-vdW is close kin to rev-vdW-DF2, so their agreement shows little. RPBE has no dispersion, and can leave a molecule unbound on those structures, which acts as a false barrier to its landing, so its kinetics means little for bulky precursors.", "network": "The steps were listed by rule: the loss of each ligand, the scissions of small fragments, chosen transfers of H and of ligands, and the ways to volatile products. A step outside that list may be faster. A metal complex or silane that any of our cycles doses is taken only in the pose in which it lands, even where a step makes it on the face. Some have a form that is lower by 0.2 to about 2 eV, so such a step can be far too slow. A larger ligand breaks down only by the one or two routes that a rough search with the learned potential PET-MAD found easiest, and takes H in one order. That choice matters: for one Ru precursor, adding other cycles' carbon fragments cut the growth 7 to 600 times, and the precursor's own deposition thousands of times.", "rates": "Harmonic transition-state theory, on the adsorbates' own modes less a saddle's lowest, with those under 50 cm⁻¹ raised to that, and ideal gases with their full entropy. There's no tunnelling, and equivalent paths count once. Diffusion and a molecule's landing in its adsorbed state are assumed to have no barrier. An atom joins or leaves a solid, with no barrier, as a bare adatom. On a flat face a lone one usually lies well above the solid, so the last ligand may leave more easily at a real step or island. A metal atom can also do so with one of the face's O, as at a kink, and in a further run with one halogen. Either can give etching, which may or may not be real. Where DFT's layers of a compound film's own elements, or of Al or Zn, gather into islands, atoms also pass straight between those and the solids, which can speed etching as well as growth, though a step's values are a lone adatom's. Other atoms first have to leave theirs.", "simulation": "Our own mean-field rate equations, with 15 sites a nm² and nothing fitted to measurements, ran from the clean face for up to 100 cycles. Residues can go on building up for thousands, so even a growth that isn't marked as still changing may later fall, or stop. By-products never return, one with a metal, Si or B but no C or H leaves no faster than its vapour pressure in that functional allows (where it isn't also a reactant, and the calculated solids and 100 Pa of O2 can make it up; RPBE's is often many powers of ten above the others', and can give false etching), and the face keeps its structure. In a cycle, residues stay on top and block the face, and a solid that their chemical potentials favour is only noted. The precursor was also run by itself, on the steps that all its cycles on this face share, and once more with its metal's carbides, nitrides, oxides and phosphides free to grow and one atomic layer of the film within reach. Any carbon of its own can also become graphite, with no barrier, in a third such run, and in no other. In those three its own O, and its N except on a nitride, are crowded as its other fragments are. No other solid has a surface of its own, so the model can miss the growth of an oxide that ends a real window. The cycles ended sooner only where they repeated exactly, or were very slow to integrate. Any others are marked as still changing if their deposit varied by over 5% plus 0.005 atoms a nm² in the last 30, unless they swing. A swing's mean can depend on the time steps. Bare foreign adatoms that are under 1e-20 a site name no solid, unless the face also holds islands of them, or bare carbon chains.", "crowding": "A fragment's binding weakens as in DFT's layers of it, or of one with the same two or more atoms other than H, and steeply beyond the densest, which a small cell can make too sharp for a large ligand. Any other, and NH3, is raised by the layer's spreading pressure times its van der Waals footprint, and if it's volatile by at most its binding. Any attraction in DFT's layers is left out, unless single atoms gather into islands. A gas with a calculated vapour pressure counts as volatile above 1e-4 Pa, a sharp switch that can itself start or stop the growth. Only this cycle's own layers lend their curves, so another cycle on this face may crowd the same fragment differently. A molecule that may lie on top of the layer takes almost no room, so one that evaporates slowly can pile up past a layer. A metal complex's saddle is raised as its reactants are, and any other by the mean of its two sides. There are no hydrogen bonds between unlike species, so NH3 and H2O are hindered too much. In 5678 of our rev-vdW-DF2 calculations of a fragment or a saddle in a layer of another, made after this rule was chosen, the mean rise was 0.52 eV, and 0.80 eV by this rule, whose mean error was 0.50 eV (77% of the rises' mean size). 40% of those layers were of O, CO, Cl or F, and 75% on pure metals. A full layer can jam, since a step's products need their whole size in it, which can give a false lack of growth. Growth can be very sensitive to those sizes: making one residue 7% smaller cut one cycle's a hundredfold, and giving fragments that differ only in H their own sizes, in place of one, moved some onsets by over 200 K, in several functionals alike. The model also assumes that H crowds only H, that bare metal atoms crowd only each other, that a co-reactant's own O, N, halogen, Si, B, Al or Zn species crowd only each other (but for O beside a halide or oxide precursor), and that all the rest crowd each other. In DFT's layers those groups do crowd each other. The assumption stands in for a real layer's defects and for reactions on top of it, so the groups' amounts can add up to more than a real face holds. One further run has a single group. Where a layer was calculated in two cells, and its lone fragment binds more strongly in the wider one than in the narrower, that gain is left out, as is any smaller repulsion. Here an adsorbed metal atom with two or more O and nothing else is crowded as those O are, since by its footprint it would take the place of a layer of O. DFT's few cells of such oxides among O crowd them less than that, so their escape may be underestimated."}, "checks_against_measurements": ["This model missed our pass mark against published processes (70% of each outcome right, and temperatures within 50 K, better than guessing their median and 75% in order). So did an earlier version, whose cases guided its changes. It ran at its own doses, on flat faces, and is fitted to no case, but wasn't built blind to any. Growth counted, self-limited or not, at any temperature that the paper tried, unless one foreign solid stayed favoured. The figures are rev-vdW-DF2's. Its new cases are too few for a pass. Of 6 processes that grew the metal, it grew it in 3, but all of those are just old cases with one more dose. In 6 that grew an oxide or a nitride, it grew no metal, but nothing else either. For 7 precursors, its temperatures of decomposition were a mean 219 K from the published ones (42% of the absolute temperature; +162 K with its sign), or 120 K (23%; +40 K) if their carbon can become graphite, against 85 K for guessing their median. Many of the published ones are only upper bounds, and one is disputed. On the old cases, which are no test of the changes, it grew the metal in 19 of the 24 that did (RPBE in 4, and rev-vdW-DF2 in 2 if every adsorbate crowds every other), and wrongly in 3 of the 11 that didn't. It was off by 78 K (16%; +58 K) in 18 lowest reported temperatures of growth, against 47 K for guessing, and by 267 K (50%; +255 K) in 8 of decomposition, or 126 K (24%; +37 K) with graphite, against 86 K. Temperatures outside 50 to 650 °C count as those ends, and without graphite 9 of the 15 precursors didn't decompose below 650 °C. Most of the processes that grew the metal burn the ligands of Ru, Rh or Ir, and none confirms the model's growth from a chloride, or of a silicide or an aluminide.", "The model also missed our pass mark on published processes for Co, Cu, Ni, Pt, W and four nitrides, with no silicide or aluminide among them. They were listed beforehand, but the model was then changed after runs on closely related cycles, and a few weren't calculated. In rev-vdW-DF2 it grew the metal in 13 of 15 that did (7 if every adsorbate crowds every other, and 4 in RPBE), though two of those were only a Cu precursor's own decomposition. The count stayed at 13 until more of nitrogen's steps were added, which made it 14, but that came after these results had been seen, so the gain is no test. It grew the metal in just 2 of 12 more that had been set aside as poorer tests. It grew a conducting nitride in 2 of 10 that did, and only from 450 °C. Of 28 that gave an oxide, another nitride or nothing, it wrongly grew the conductor in 11 (4 with that crowding), and nothing in 14. With O₂ or O₃ as the only co-reactant, all 12 processes of Co, Cu, Ni and W really gave oxides, but it gave the metal in 7. It was off by a mean 122 K (23% of the absolute temperature; +89 K with its sign) in 11 lowest reported temperatures of growth, most of all on the nitrides, against 79 K for guessing their median. In 11 temperatures of decomposition, many only bounds and none on Cu or Ni, it was off by 264 K (51%; +264 K), or 135 K (26%; +84 K) with graphite, against 66 K. Those figures count as 650 °C the 2 that didn't grow below that, and the 7 that didn't decompose (1 with graphite).", "Against the tabulated enthalpies of 26 whole reactions of 12 precursors (halides, carbonyls and RuO₄), for each molecule of precursor, the mean absolute error was 1.57 eV (47% of the mean size) in rev-vdW-DF2, 1.59 (47%) in r²SCAN+rVV10, 1.94 (57%) in optB88-vdW and 1.76 (52%) in RPBE. Every one was too far uphill in every method, so the methods' spread doesn't show this error. VASP repeated three of them in all but RPBE, and was a further 0.05 to 0.36 eV uphill (2% to 13% of the error). In rev-vdW-DF2, 93 differences between them of over 0.3 eV (5.1 on average) were 15% off, and 95% had the right sign. So rev-vdW-DF2 missed our pass mark (0.5 eV and 15%). For 3 that burn two precursors' ligands, the mean absolute error was 5.53 eV (8.9% of the mean size) in rev-vdW-DF2, 4.46 (7.1%) in r²SCAN+rVV10, 5.67 (9.1%) in optB88-vdW and 4.88 (7.8%) in RPBE. So rev-vdW-DF2 missed our pass mark (the same).", "Against 15 barriers of small molecules on Ru, Rh, Ir and NiAl, derived from measurements (three are those of functionals that match molecular beams, one of them RPBE), the mean absolute error was 0.41 eV (46% of the mean size) in rev-vdW-DF2, 0.50 (55%) in r²SCAN+rVV10, 0.35 (39%) in optB88-vdW and 0.16 (18%) in RPBE. On average rev-vdW-DF2 put the 7 from the gas 0.56 eV (77%) too low, the 5 splittings on the surface 0.29 eV (31%) too low and the 3 recombinations 0.28 eV (22%) too high. In rev-vdW-DF2, 29 differences between them of over 0.2 eV (0.87 on average) were 58% off, and 86% had the right sign. So rev-vdW-DF2 missed our pass mark (0.2 eV and 25%, with differences under 50% off and 85% right in sign). RPBE met it. Trends between faces are barely tested. No measured case had a halogen, a precursor or a large ligand, or was on Mo or a silicide.", "Against 9 binding energies of H, O and small molecules on Ru, Rh and Ir, derived from measurements, the mean absolute error was 0.33 eV (29% of the mean size) in rev-vdW-DF2, 0.49 (43%) in r²SCAN+rVV10, 0.33 (29%) in optB88-vdW and 0.29 (25%) in RPBE. In rev-vdW-DF2, all of them were too strong. RPBE's error is mostly that of NH₃ and two alkanes, which it binds too weakly or not at all. In rev-vdW-DF2, 7 differences between them of over 0.2 eV (0.61 on average) were 25% off, and 100% had the right sign. So rev-vdW-DF2 missed our pass mark (0.2 eV and 25%, with differences under 50% off and 85% right in sign). Trends between faces are barely tested. No measured case had a halogen, a precursor or a large ligand, or was on Mo or a compound."], "this_network": {"fragments": 89, "steps": {"with a saddle": 152, "with no saddle on their lowest proposed path": 3, "with an estimated top": 6}, "layers": 11}, "how_steps_are_given": "Each functional's list is the reaction energy and the barrier (electronic, in eV), and log10 of the rate constant per second at 200, 300 and 400 °C. All are for the bare face, and count from reactants that lie apart, so crowding changes them. A rate is the constant times each reactant's coverage, and a landing's is for one site at its dose's pressure. The bonds and the prefactor are rev-vdW-DF2's, and the prefactor goes with the electronic barrier at 300 °C. The lists of fastest steps rank only scissions, chosen transfers and desorption, and not additions or most other reverse steps, which may be faster.", "cycle": {"simulation": "rev-vdW-DF2's at 275 °C", "outcome": "self-limited growth", "its last cycle's balance for each Ru atom, to two figures, without traces but with side reactions, which an endless supply of gas can make huge": "Ru(acac)2(CO)2(g) + 6.6 O2(g) → Ru(s) + 6.3 CO2(g) + 5.7 CO(g) + 6.1 H2(g) + 0.88 H2O(g)", "route": "One closed route along that cycle's net flows, for one unit of Ru. Others run beside it, so its net reaction needn't be the balance.", "net": {"reaction": "Ru(acac)2(CO)2(g) + 5 O2(g) → Ru(s) + 4 CO2(g) + 8 CO(g) + 7 H2(g)", "electronic energy, and free energy at 200, 300 and 400 °C with each gas at 1 bar, in eV": {"rev-vdW-DF2": [-8.72, -19.05, -20.83, -22.62], "r²SCAN+rVV10": [-7.18, -17.51, -19.29, -21.08], "optB88-vdW": [-9.09, -19.42, -21.2, -22.99], "RPBE": [-10.25, -20.57, -22.36, -24.15]}, "agreement": "The functionals agree on the sign at 300 °C, where they differ by up to 3.07 eV, or 15% of its mean size.", "by_other_methods": {"about": "Enthalpy at 298 K, partly from measurement. The gases and the solid's free atoms are in each method, in Gaussians, with rev-vdW-DF2's vibrations. The atoms condense by their elements' measured enthalpies of sublimation (CRC Handbook, 2000), and a compound forms from its elements in rev-vdW-DF2. It has no spin–orbit coupling, whose lowering of a heavy atom would put deposition further downhill. No rate or simulation uses it. Against the tabulated enthalpies of 12 reductions of gaseous halides and oxides by H₂, the mean absolute error was 0.46 eV (20% of the mean size) in ωB97M-V, 0.55 (23%) in ωB97M(2) and 0.35 (15%) in CCSD(T). So ωB97M-V missed our pass mark (0.5 eV and 15%). On the 26 reactions by which the slabs' methods were checked, the mean absolute error was 0.72 eV (21% of the mean size) in ωB97M-V, 0.85 (25%) in ωB97M(2) and 0.32 (9.4%) in CCSD(T). On the 3 that burn ligands, the mean absolute error was 1.68 eV (2.7% of the mean size) in ωB97M-V, 1.68 (2.7%) in ωB97M(2) and 0.32 (2.1%) in CCSD(T) (on the 1 that gave a value). No scored case had Rh or Ir.", "enthalpy_at_25_°C_eV": {"CCSD(T)": -14.2, "ωB97M-V": -13.6, "ωB97M(2)": -13.3}}}, "doses": [{"dose": "Ru(acac)2(CO)2", "sum": "Ru(acac)2(CO)2(g) + 2 O* → Ru(s) + 8 CO(g) + 7 H2(g) + 4 C*", "steps": [{"step": "Ru(acac)2(CO)2(g) → Ru(acac)2(CO)2*", "rev-vdW-DF2": [-4.57, 0.0, 3.6, 3.6, 3.6], "r²SCAN+rVV10": [-5.49, 0.0, 3.6, 3.6, 3.6], "optB88-vdW": [-4.29, 0.0, 3.6, 3.6, 3.6], "RPBE": [-0.22, 0.0, -1.7, -2.4, -2.8]}, {"step": "Ru(acac)2(CO)2* → Ru(CH3C(O)CHC(CH2)O)(acac)(CO)2* + H*", "rev-vdW-DF2": [-0.89, 0.1, 12.3, 12.3, 12.4], "r²SCAN+rVV10": [-0.92, 0.11, 12.1, 12.2, 12.3], "optB88-vdW": [-0.88, 0.13, 11.9, 12.0, 12.1], "RPBE": [-1.42, 0.16, 11.6, 11.8, 11.9], "bonds_at_the_saddle": "C–H 1.45 Å", "log10_prefactor": 13.2}, {"step": "Ru(CH3C(O)CHC(CH2)O)(acac)(CO)2* → Ru(acac)(CO)2* + CH3C(O)CHC(CH2)O*", "rev-vdW-DF2": [-0.96, 0.51, 6.6, 7.5, 8.1], "r²SCAN+rVV10": [-0.94, 0.49, 6.8, 7.6, 8.2], "optB88-vdW": [-0.89, 0.54, 6.2, 7.1, 7.8], "RPBE": [-0.71, 1.13, 0.0, 2.0, 3.4], "bonds_at_the_saddle": "Ru–O 2.64 Å", "log10_prefactor": 11.9}, {"step": "Ru(acac)(CO)2* → Ru(acac)(CO)* + CO*", "note": "Its top isn't a converged saddle, but is held where a learned potential's was.", "rev-vdW-DF2": [-0.48, 0.05, 12.3, 12.4, 12.5], "r²SCAN+rVV10": [-0.54, 0.05, 12.3, 12.4, 12.4], "optB88-vdW": [-0.27, 0.06, 12.1, 12.3, 12.3], "RPBE": [-0.16, 0.03, 12.5, 12.6, 12.6], "log10_prefactor": 12.8}, {"step": "Ru(acac)(CO)* → Ru(acac)* + CO*", "rev-vdW-DF2": [0.08, 0.5, 7.9, 8.8, 9.5], "r²SCAN+rVV10": [0.18, 0.57, 7.1, 8.2, 8.9], "optB88-vdW": [0.0, 0.46, 8.3, 9.1, 9.7], "RPBE": [-0.01, 0.43, 8.6, 9.4, 10.0], "bonds_at_the_saddle": "Ru–O 2.93 Å", "log10_prefactor": 13.2}, {"step": "Ru(acac)* → Ru(CH3C(O)CHC(CH2)O)* + H*", "rev-vdW-DF2": [-0.56, 0.2, 11.9, 12.1, 12.2], "r²SCAN+rVV10": [-0.67, 0.14, 12.6, 12.7, 12.7], "optB88-vdW": [-0.4, 0.34, 10.5, 10.9, 11.2], "RPBE": [-0.41, 0.31, 10.8, 11.1, 11.4], "bonds_at_the_saddle": "C–H 1.49 Å", "log10_prefactor": 13.9}, {"step": "Ru(CH3C(O)CHC(CH2)O)* → Ru* + CH3C(O)CHC(CH2)O*", "rev-vdW-DF2": [-0.29, 0.74, 5.7, 7.0, 7.9], "r²SCAN+rVV10": [-0.27, 0.74, 5.7, 7.0, 7.9], "optB88-vdW": [-0.32, 0.74, 5.8, 7.1, 8.0], "RPBE": [-0.18, 0.8, 5.1, 6.5, 7.5], "bonds_at_the_saddle": "Ru–O 2.81 Å", "log10_prefactor": 13.5}, {"step": "CH3C(O)CHC(CH2)O* → CH2C(O)CHC(CH2)O* + H*", "times": "2", "rev-vdW-DF2": [-0.51, 0.26, 11.1, 11.4, 11.6], "r²SCAN+rVV10": [-0.65, 0.2, 11.8, 12.0, 12.1], "optB88-vdW": [-0.42, 0.36, 10.1, 10.6, 10.9], "RPBE": [-0.29, 0.44, 9.2, 9.8, 10.3], "bonds_at_the_saddle": "C–H 1.43 Å", "log10_prefactor": 13.7}, {"step": "CH2C(O)CHC(CH2)O* → CH2C(O)CHC(CH)O* + H*", "times": "2", "rev-vdW-DF2": [0.13, 0.85, 5.8, 7.1, 8.1], "r²SCAN+rVV10": [0.07, 0.87, 5.7, 7.0, 8.0], "optB88-vdW": [0.28, 0.98, 4.5, 6.0, 7.1], "RPBE": [0.34, 1.03, 3.9, 5.5, 6.7], "bonds_at_the_saddle": "C–H 1.60 Å", "log10_prefactor": 14.6}, {"step": "CH2C(O)CHC(CH)O* → CH2C(O)CHC(C)O* + H*", "times": "2", "rev-vdW-DF2": [-0.41, 0.46, 9.4, 10.2, 10.7], "r²SCAN+rVV10": [-0.53, 0.46, 9.4, 10.1, 10.6], "optB88-vdW": [-0.31, 0.49, 9.1, 9.9, 10.4], "RPBE": [-0.37, 0.21, 12.1, 12.3, 12.5], "bonds_at_the_saddle": "C–H 1.53 Å", "log10_prefactor": 14.2}, {"step": "CH2C(O)CHC(C)O* → CH2C(CH)O* + CCO*", "times": "2", "rev-vdW-DF2": [0.07, 1.1, 3.1, 5.1, 6.5], "r²SCAN+rVV10": [0.18, 1.29, 1.1, 3.4, 5.1], "optB88-vdW": [-0.02, 1.06, 3.5, 5.4, 6.8], "RPBE": [-0.39, 0.83, 6.0, 7.5, 8.6], "bonds_at_the_saddle": "C–C 2.11 Å", "log10_prefactor": 14.8}, {"step": "CH2C(CH)O* → CH2C(C)O* + H*", "times": "2", "rev-vdW-DF2": [-0.49, 0.4, 10.2, 10.8, 11.2], "r²SCAN+rVV10": [-0.64, 0.34, 10.8, 11.3, 11.6], "optB88-vdW": [-0.34, 0.51, 9.0, 9.8, 10.3], "RPBE": [-0.38, 0.38, 10.4, 11.0, 11.4], "bonds_at_the_saddle": "C–H 1.48 Å", "log10_prefactor": 14.3}, {"step": "CH2C(C)O* → CCO* + CH2*", "times": "2", "rev-vdW-DF2": [-0.26, 0.67, 7.8, 9.0, 9.8], "r²SCAN+rVV10": [-0.2, 0.8, 6.5, 7.8, 8.8], "optB88-vdW": [-0.26, 0.69, 7.6, 8.8, 9.6], "RPBE": [-0.56, 0.44, 10.3, 11.0, 11.5], "bonds_at_the_saddle": "C–C 1.96 Å", "log10_prefactor": 14.9}, {"step": "CH2* → CH* + H*", "times": "2", "rev-vdW-DF2": [-0.92, 0.11, 12.5, 12.6, 12.7], "r²SCAN+rVV10": [-1.02, 0.1, 12.6, 12.7, 12.8], "optB88-vdW": [-0.86, 0.16, 12.0, 12.2, 12.3], "RPBE": [-0.84, 0.17, 11.9, 12.1, 12.2], "bonds_at_the_saddle": "C–H 1.45 Å", "log10_prefactor": 13.6}, {"step": "Ru* → Ru(s)", "reaction_energy_eV": {"rev-vdW-DF2": -0.82, "r²SCAN+rVV10": -0.86, "optB88-vdW": -0.75, "RPBE": -0.7}}, {"step": "CCO* → CO* + C*", "times": "6", "rev-vdW-DF2": [-0.98, 0.49, 8.1, 8.9, 9.5], "r²SCAN+rVV10": [-1.14, 0.44, 8.6, 9.3, 9.8], "optB88-vdW": [-0.84, 0.61, 6.8, 7.8, 8.6], "RPBE": [-0.78, 0.59, 7.0, 8.0, 8.7], "bonds_at_the_saddle": "C–C 1.67 Å", "log10_prefactor": 13.2}, {"step": "CO* → CO(g)", "times": "8", "rev-vdW-DF2": [2.19, 2.19, -6.9, -2.9, -0.2], "r²SCAN+rVV10": [2.37, 2.37, -8.8, -4.5, -1.5], "optB88-vdW": [2.07, 2.07, -5.6, -1.8, 0.7], "RPBE": [1.63, 1.63, -0.9, 2.0, 4.0], "log10_prefactor": 16.3}, {"step": "CH* + C* → CHC*", "times": "2", "rev-vdW-DF2": [1.05, 1.58, -3.8, -0.8, 1.3], "r²SCAN+rVV10": [1.2, 1.72, -5.2, -2.0, 0.2], "optB88-vdW": [0.97, 1.55, -3.5, -0.6, 1.4], "RPBE": [0.96, 1.52, -3.1, -0.3, 1.7], "bonds_at_the_saddle": "C–C 1.92 Å", "log10_prefactor": 13.1}, {"step": "CHC* → C2* + H*", "times": "2", "rev-vdW-DF2": [0.4, 1.44, -0.4, 2.0, 3.7], "r²SCAN+rVV10": [0.31, 1.44, -0.4, 2.0, 3.7], "optB88-vdW": [0.47, 1.51, -1.2, 1.3, 3.1], "RPBE": [0.49, 1.49, -1.0, 1.5, 3.3], "bonds_at_the_saddle": "C–H 1.46 Å", "log10_prefactor": 14.6}, {"step": "C2* + O* → CCO*", "times": "2", "rev-vdW-DF2": [0.18, 1.66, -4.6, -1.5, 0.6], "r²SCAN+rVV10": [0.36, 1.82, -6.3, -2.9, -0.6], "optB88-vdW": [0.07, 1.6, -3.9, -1.0, 1.1], "RPBE": [-0.18, 1.67, -4.7, -1.6, 0.6], "bonds_at_the_saddle": "C–O 1.85 Å", "log10_prefactor": 13.1}, {"step": "2 H* → H2*, with no saddle by assumption", "times": "7", "note": "Many starts of H2* fell apart as they relaxed on the learned potential PET-MAD, so the simulation lets it split and rejoin with no saddle, beside any path that has one. DFT didn't test that.", "reaction_energy_eV": {"rev-vdW-DF2": 0.81, "r²SCAN+rVV10": 0.92, "optB88-vdW": 0.74, "RPBE": 0.74}}, {"step": "H2* → H2(g)", "times": "7", "rev-vdW-DF2": [0.53, 0.53, 9.0, 9.9, 10.5], "r²SCAN+rVV10": [0.68, 0.68, 7.4, 8.6, 9.4], "optB88-vdW": [0.47, 0.47, 9.6, 10.4, 10.9], "RPBE": [0.32, 0.32, 11.3, 11.8, 12.1], "log10_prefactor": 14.6}]}, {"dose": "O2", "sum": "5 O2(g) + 4 C* → 4 CO2(g) + 2 O*", "steps": [{"step": "O2(g) → O2*", "times": "5", "rev-vdW-DF2": [-2.42, 0.0, 5.2, 5.1, 5.1], "r²SCAN+rVV10": [-2.37, 0.0, 5.2, 5.1, 5.1], "optB88-vdW": [-2.47, 0.0, 5.2, 5.1, 5.1], "RPBE": [-1.76, 0.0, 5.2, 5.1, 5.1]}, {"step": "O2* → 2 O*, with no saddle by assumption", "times": "5", "note": "Many starts of O2* fell apart as they relaxed on the learned potential PET-MAD, so the simulation lets it split and rejoin with no saddle, beside any path that has one. DFT didn't test that.", "reaction_energy_eV": {"rev-vdW-DF2": -3.86, "r²SCAN+rVV10": -4.11, "optB88-vdW": -3.81, "RPBE": -3.61}}, {"step": "C* + O* → CO*", "times": "4", "rev-vdW-DF2": [0.78, 2.29, -10.9, -6.7, -3.7], "r²SCAN+rVV10": [0.95, 2.45, -12.6, -8.1, -4.9], "optB88-vdW": [0.69, 2.28, -10.8, -6.6, -3.6], "RPBE": [0.52, 2.25, -10.5, -6.4, -3.4], "bonds_at_the_saddle": "C–O 1.76 Å", "log10_prefactor": 13.4}, {"step": "CO* + O* → CO2*", "times": "4", "rev-vdW-DF2": [1.28, 1.52, -3.3, -0.5, 1.5], "r²SCAN+rVV10": [1.24, 1.58, -4.0, -1.0, 1.0], "optB88-vdW": [1.27, 1.46, -2.7, 0.1, 2.0], "RPBE": [1.4, 1.51, -3.2, -0.4, 1.6], "bonds_at_the_saddle": "C–O 1.68 Å", "log10_prefactor": 12.9}, {"step": "CO2* → CO2(g)", "times": "4", "rev-vdW-DF2": [0.86, 0.86, 7.4, 9.0, 10.1], "r²SCAN+rVV10": [1.14, 1.14, 4.4, 6.5, 8.0], "optB88-vdW": [0.79, 0.79, 8.1, 9.6, 10.6], "RPBE": [-0.15, 0.0, 13.0, 13.1, 13.1], "log10_prefactor": 16.5}]}]}, "competing_reactions": {"fastest_steps_of_each_reactant_and_ligand": {"Ru(acac)2(CO)2*": [{"step": "Ru(acac)2(CO)2* → Ru(CH3C(O)CHC(CH2)O)(acac)(CO)2* + H*", "values": "as above"}, {"step": "Ru(acac)2(CO)2* → Ru(acac)2(CO)* + CO*", "rev-vdW-DF2": [-0.97, 0.15, 11.3, 11.7, 12.0], "r²SCAN+rVV10": [-0.94, 0.17, 11.0, 11.5, 11.8], "optB88-vdW": [-0.93, 0.08, 12.1, 12.3, 12.5], "RPBE": [-1.01, 0.06, 12.2, 12.4, 12.6], "bonds_at_the_saddle": "Ru–C 2.79 Å", "log10_prefactor": 13.0}, {"step": "Ru(acac)2(CO)2* → Ru(acac)(CO)2* + acac*", "rev-vdW-DF2": [-1.28, 0.17, 10.9, 11.3, 11.5], "r²SCAN+rVV10": [-1.23, 0.25, 10.1, 10.6, 10.9], "optB88-vdW": [-1.22, 0.15, 11.2, 11.5, 11.7], "RPBE": [-1.61, 0.06, 12.1, 12.2, 12.3], "bonds_at_the_saddle": "Ru–O 2.54 Å", "log10_prefactor": 12.8}, {"step": "Ru(acac)2(CO)2* → Ru(acac)2(CO)2(g)", "rev-vdW-DF2": [4.57, 4.57, -27.9, -19.1, -13.0], "r²SCAN+rVV10": [5.49, 5.49, -37.8, -27.3, -19.9], "optB88-vdW": [4.29, 4.29, -25.0, -16.7, -11.0], "RPBE": [0.22, 0.22, 13.0, 13.1, 13.1], "log10_prefactor": 21.0}], "O2*": [{"step": "O2* → 2 O*", "note": "Its lowest proposed path had no saddle. Any further barrier is the height of a pose on that path over the lowest one.", "rev-vdW-DF2": [-3.86, 0.0, 13.0, 13.1, 13.1], "r²SCAN+rVV10": [-4.11, 0.0, 13.0, 13.1, 13.1], "optB88-vdW": [-3.81, 0.0, 13.0, 13.1, 13.1], "RPBE": [-3.61, 0.0, 13.0, 13.1, 13.1], "log10_prefactor": 13.1}, {"step": "O2* → O2(g)", "rev-vdW-DF2": [2.42, 2.42, -9.1, -4.7, -1.7], "r²SCAN+rVV10": [2.37, 2.37, -8.6, -4.3, -1.3], "optB88-vdW": [2.47, 2.47, -9.6, -5.1, -2.0], "RPBE": [1.76, 1.76, -2.1, 1.1, 3.3], "log10_prefactor": 16.6}], "acac*": [{"step": "acac* → CH3C(O)CHC(CH2)O* + H*", "rev-vdW-DF2": [-0.56, 0.14, 12.3, 12.4, 12.5], "r²SCAN+rVV10": [-0.64, 0.14, 12.3, 12.4, 12.5], "optB88-vdW": [-0.55, 0.17, 11.9, 12.1, 12.3], "RPBE": [-0.52, 0.17, 12.0, 12.2, 12.3], "bonds_at_the_saddle": "C–H 1.50 Å", "log10_prefactor": 13.7}, {"step": "acac* + O* → CH3C(O)CHC(CH2)O* + OH*", "rev-vdW-DF2": [0.03, 1.13, 2.1, 4.0, 5.4], "r²SCAN+rVV10": [-0.03, 1.2, 1.4, 3.4, 4.9], "optB88-vdW": [0.0, 1.15, 1.9, 3.8, 5.2], "RPBE": [0.08, 1.19, 1.4, 3.5, 4.9], "bonds_at_the_saddle": "C–H 1.41 Å, H–O 1.35 Å", "log10_prefactor": 14.0}], "CO*": [{"step": "CO* → C* + O*", "rev-vdW-DF2": [-0.78, 1.51, -3.3, -0.5, 1.4], "r²SCAN+rVV10": [-0.95, 1.5, -3.2, -0.5, 1.4], "optB88-vdW": [-0.69, 1.59, -4.1, -1.3, 0.8], "RPBE": [-0.52, 1.73, -5.6, -2.5, -0.3], "bonds_at_the_saddle": "C–O 1.76 Å", "log10_prefactor": 12.7}, {"step": "CO* → CO(g)", "values": "as above"}]}, "the_precursor_alone": {"about": "One dose and purge of the precursor on the clean face at 400 °C, in rev-vdW-DF2's simulation.", "gases_given_off_less_taken_up_per_nm2": {"H2(g)": 16, "CO(g)": 15, "Ru(acac)2(CO)2(g)": -2.6, "CO2(g)": 0.17}, "left_on_each_nm2": {"CHCC*": 4.9, "C2*": 0.35, "C*": 0.14}, "one_of_its_routes": "Ru(acac)2(CO)2(g) → Ru(s) + 2 CHCC* + 6 CO(g) + 6 H2(g)", "steps": [{"step": "Ru(acac)2(CO)2(g) → Ru(acac)2(CO)2*", "values": "as above"}, {"step": "Ru(acac)2(CO)2* → Ru(CH3C(O)CHC(CH2)O)(acac)(CO)2* + H*", "values": "as above"}, {"step": "Ru(CH3C(O)CHC(CH2)O)(acac)(CO)2* → Ru(acac)(CO)2* + CH3C(O)CHC(CH2)O*", "values": "as above"}, {"step": "Ru(acac)(CO)2* → Ru(acac)(CO)* + CO*", "values": "as above"}, {"step": "Ru(acac)(CO)* → Ru(acac)* + CO*", "values": "as above"}, {"step": "Ru(acac)* → Ru(CH3C(O)CHC(CH2)O)* + H*", "values": "as above"}, {"step": "Ru(CH3C(O)CHC(CH2)O)* → Ru* + CH3C(O)CHC(CH2)O*", "values": "as above"}, {"step": "CH3C(O)CHC(CH2)O* → CH2C(O)CHC(CH2)O* + H*", "times": "2", "values": "as above"}, {"step": "CH2C(O)CHC(CH2)O* → CH2C(O)CHC(CH)O* + H*", "times": "2", "values": "as above"}, {"step": "CH2C(O)CHC(CH)O* → CH2C(O)CHC(C)O* + H*", "times": "2", "values": "as above"}, {"step": "CH2C(O)CHC(C)O* → CH2C(CH)O* + CCO*", "times": "2", "values": "as above"}, {"step": "CH2C(CH)O* → CH2C(C)O* + H*", "times": "2", "values": "as above"}, {"step": "CH2C(C)O* → CCO* + CH2*", "times": "2", "values": "as above"}, {"step": "CCO* → CO* + C*", "times": "4", "values": "as above"}, {"step": "CO* → CO(g)", "times": "6", "values": "as above"}, {"step": "CH2* → CH* + H*", "times": "2", "values": "as above"}, {"step": "CH* + C* → CHC*", "times": "2", "values": "as above"}, {"step": "CHC* + C* → CHCC*", "times": "2", "rev-vdW-DF2": [0.85, 1.76, -5.8, -2.5, -0.2], "r²SCAN+rVV10": [0.99, 1.86, -6.8, -3.3, -0.9], "optB88-vdW": [0.73, 1.76, -5.8, -2.5, -0.2], "RPBE": [0.79, 1.75, -5.6, -2.3, -0.1], "bonds_at_the_saddle": "C–C 1.82 Å", "log10_prefactor": 13.0}, {"step": "2 H* → H2*, with no saddle by assumption", "times": "6", "values": "as above"}, {"step": "H2* → H2(g)", "times": "6", "values": "as above"}, {"step": "Ru* → Ru(s)", "values": "as above"}]}, "by_thermodynamics": {"about": "Each reactant's most favourable overall reaction by itself or with the film, whatever its rate, among the calculated solids and this network's gases, by rev-vdW-DF2's free energy at 300 °C.", "Ru(acac)2(CO)2": {"reaction": "Ru(acac)2(CO)2(g) → Ru(s) + 11/2 C(s) + 3 CO2(g) + 7/2 CH4(g)", "electronic energy, and free energy at 200, 300 and 400 °C with each gas at 1 bar, in eV": {"rev-vdW-DF2": [-3.04, -6.67, -7.35, -8.02], "r²SCAN+rVV10": [-2.85, -6.47, -7.16, -7.82], "optB88-vdW": [-2.87, -6.49, -7.18, -7.85], "RPBE": [-3.36, -6.99, -7.67, -8.34]}, "agreement": "The functionals agree on the sign at 300 °C, where they differ by up to 0.51 eV, or 7% of its mean size."}, "O2": {"reaction": "Ru(s) + O2(g) → RuO2(s)", "electronic energy, and free energy at 200, 300 and 400 °C with each gas at 1 bar, in eV": {"rev-vdW-DF2": [-3.52, -2.56, -2.37, -2.18], "r²SCAN+rVV10": [-3.73, -2.77, -2.58, -2.4], "optB88-vdW": [-3.79, -2.83, -2.64, -2.45], "RPBE": [-2.5, -1.54, -1.35, -1.16]}, "agreement": "The functionals agree on the sign at 300 °C, where they differ by up to 1.29 eV, or 58% of its mean size."}}, "decomposition_in_the_gas": {"method": "Single points in Gaussian bases in our DFT code, on PBE0-D3(BJ) structures, for the single steps that a search with the learned potential OrbMol-v2 found likeliest. Saddles have transition-state theory's rates, and bonds that break without one a ceiling, from rejoining at every collision. The rates are for 10 Pa of the vapour in 100 Pa of N2, and are forward ones alone, so less is lost where the products rejoin. Surfaces, chains and routes of several steps aren't counted, and can be far faster. Against 5 measured rates of silanes' and aluminium alkyls' eliminations at high pressure, the rates were off by a mean factor of 18.1 in ωB97M-V, 19.8 in PBE0-D3(BJ) and 86.0 in r²SCAN-D4. As free-energy barriers, in ωB97M-V, 8 differences between them of over 0.2 eV (0.68 on average) were 29% off, and 100% had the right sign. So ωB97M-V missed our pass mark (tenfold, with differences under 50% off and 85% right in sign). No transition metal's rate was checked, nor the slowing at low pressure. These rates aren't in the simulation.", "Ru(acac)2(CO)2": {"fastest_at_400_°C": "Ru(acac)2(CO)2 → Ru(acac)2(CO) + CO", "log10 of a ceiling on the calculated channels' forward rate per second at 200, 300 and 400 °C": {"ωB97M-V": [0.8, 3.8, 5.8], "PBE0-D3(BJ)": [-1.2, 2.2, 4.5], "r²SCAN-D4": [-3.8, 0.0, 2.6], "ωB97M(2)": [-1.1, 2.2, 4.6], "CCSD(T)": [-0.4, 2.8, 5.1]}}, "O2": {"fastest_at_400_°C": "O2 → 2 O", "log10 of a ceiling on the calculated channels' forward rate per second at 200, 300 and 400 °C": {"ωB97M-V": [-48.3, -38.7, -32.0], "PBE0-D3(BJ)": [-49.1, -39.4, -32.5], "r²SCAN-D4": [-51.4, -41.2, -34.1], "ωB97M(2)": [-47.9, -38.4, -31.7], "CCSD(T)": [-45.8, -36.6, -30.2]}}}}, "simulated_growth": {"about": "Simulated every 25 °C. Growth is the metal's atoms a nm² in the last cycle, and counts from 0.15. It's unlimited, as in chemical vapour deposition, if it's over 30 or if a dose of the precursor by itself still deposits over a quarter as much after 200 to 1,900 s of it, on the shared steps, which lack any traps or routes that this cycle's add. That deposit may then still be changing, by tenfold or more. What one reactant deposits otherwise is named at about that share, and etching is a net loss of the metal. Such rates assume an endless supply of gas. Self-limited growth needn't be saturated, since the cycle may clear the residues that stop a reactant by itself. A window is where growth is self-limited, the metal's share of the deposit is within 9 at.% of the film's, the precursor doesn't go on depositing with its residues, and no foreign solid is named. One is named only if it's favoured at the end of every dose (in unlimited growth, of the precursor's), among the elements and the incomplete set of compounds, nearly all binary, that were calculated. The face also has to hold over one atom a nm² of each of its foreign elements, even if only in whole ligands, so a solid may be favoured within a window too. Of several, the one that gains most for each of its atoms is named, though another may be more stable. All four functionals put every checked deposition from a halide, a carbonyl or RuO4 too far uphill, by about half of its enthalpy's mean size, so a lack of growth, or etching, may be false even where they agree.", "doubt": "As the precursor lands, a ligand already lets go of much of its hold on the metal, so its binding includes that, and its first barriers aren't those of the whole molecule. Whether a search finds such a form is partly chance, and can make similar precursors' binding differ by over 2 eV. The precursor's carbon has no sink in the model's main runs, so any that stays shuts the face, and limits the growth by assumption. A lack of deposition by the precursor alone, or a window's upper end, is therefore no sign that it's stable. In the other limit, if its carbon can also become graphite with no barrier, which may be too easy, the precursor alone first goes on depositing at 150 °C in rev-vdW-DF2. Only bare C atoms and chains become graphite, so any other fragments can jam the face, and delay that by over 100 K. RuO3 leaves as fast as its vapour pressure in the model allows at 625 to 650 °C in r²SCAN+rVV10. That rate is an upper bound, and the pressure can be several powers of ten off, so any etching, onset or end of growth there is unsure. Up to 400 °C the film is etched as RuO4 in only some functionals (325 to 400 °C in RPBE), so that may be their error. Near or below the simulated amounts of O*, DFT's layers rebuild the face or react, so their saturation is unsure, and a real face may go on reacting. Whether rev-vdW-DF2 has a window rests on which adsorbates are assumed to crowd each other.", "rev-vdW-DF2": {"outcomes": {"50 to 125 °C": "no growth of Ru, with solid RuO2 favoured", "150 to 625 °C": "self-limited growth", "650 °C": "etching"}, "°C": [100, 150, 200, 250, 300, 350, 400], "Ru in a cycle": [0, 1.8, 1.9, 2.2, 3.2, 3.4, 3.8], "Ru from the precursor alone, with no sink for its carbon": [0, 0, 0.011, 0, 0, 0, 0], "Ru from the precursor alone, if its residues can form solids, and its carbon graphite, with no barrier": [0.0051, 1.1, 3.8, 66, 1000, 5700, 28000], "earlier_cycles_that_did_grow_where_the_last_doesn't,_if_ten_or_more": {"125 °C": 15}, "C left in broken ligands by its first dose": [14, 19, 19, 17, 16, 16, 16], "at_125_°C_where_the_cycles_give_no_growth": {"left_on_each_nm2": {"O*": 15, "RuO(acac)*": 1.6, "CCO*": 0.94}, "most_limiting_step": "Ru(acac)(CO)* → Ru(CO)* + acac*, in the dose and purge of Ru(acac)2(CO)2. Its barrier on the bare face is 0.87 eV. Made ten times faster both ways, it raises the growth a few cycles later from 0.0001 to 0.00017, the most of 32 tried that pile up no residue. Over the last 20 of 200 more cycles the mean growth is 6.8e-05 with that haste, and 2.6e-05 without."}}, "r²SCAN+rVV10": {"outcomes": {"50 to 125 °C": "no growth of Ru, with solid RuO2 favoured", "150 to 650 °C": "self-limited growth"}, "°C": [100, 150, 200, 250, 300, 350, 400], "Ru in a cycle": [0, 1.6, 1.8, 1.9, 2.8, 3.3, 3.6], "Ru from the precursor alone, with no sink for its carbon": [0, 0, 0, 0, 0, 0, 0], "Ru from the precursor alone, if its residues can form solids, and its carbon graphite, with no barrier": [0, 0.086, 2.6, 11, 190, 2000, 11000], "C left in broken ligands by its first dose": [13, 19, 19, 18, 15, 16, 16], "at_125_°C_where_the_cycles_give_no_growth": {"left_on_each_nm2": {"O*": 15, "RuO(acac)*": 1.4, "CCO*": 0.46, "Ru(CH3C(O)CHC(CH2)O)(acac)*": 0.24}, "most_limiting_step": "CCO* → CO* + C*, in the dose and purge of O2. Its barrier on the bare face is 0.44 eV. Made ten times faster both ways, it raises the growth a few cycles later from 0.00017 to 0.00062, the most of 1 tried that pile up no residue. Over the last 20 of 200 more cycles the mean growth is 0.00033 with that haste, and 0.00015 without."}}, "optB88-vdW": {"outcomes": {"50 to 125 °C": "no growth of Ru, with solid RuO2 favoured", "150 to 600 °C": "self-limited growth", "625 to 650 °C": "etching"}, "°C": [100, 150, 200, 250, 300, 350, 400], "Ru in a cycle": [0, 1.2, 1.9, 2.3, 3.3, 3.4, 3.8], "Ru from the precursor alone, with no sink for its carbon": [0, 0, 0.011, 0, 0, 0, 0], "Ru from the precursor alone, if its residues can form solids, and its carbon graphite, with no barrier": [0.0068, 1.5, 2.7, 20, 570, 2400, 12000], "C left in broken ligands by its first dose": [13, 18, 19, 16, 16, 16, 16], "at_125_°C_where_the_cycles_give_no_growth": {"left_on_each_nm2": {"O*": 15, "RuO(acac)*": 1.6, "CCO*": 1.6}, "most_limiting_step": "Ru(acac)* → Ru(CH3C(O)CHC(CH2)O)* + H*, in the dose and purge of Ru(acac)2(CO)2. Its barrier on the bare face is 0.34 eV. Made ten times faster both ways, it raises the growth a few cycles later from 5.1e-07 to 3.4e-06, the most of 35 tried that pile up no residue. Over the last 20 of 200 more cycles the mean growth is 1.9e-06 with that haste, and 3.5e-07 without."}}, "RPBE": {"outcomes": {"50 to 200 °C": "no growth of Ru, with solid RuO2 favoured", "225 to 275 °C": "no growth of Ru", "300 to 650 °C": "etching"}, "°C": [100, 150, 200, 250, 300, 350, 400], "Ru in a cycle": [0, 0, 0.0054, 0.043, -0.19, -0.32, -0.61], "Ru from the precursor alone, with no sink for its carbon": [0, 0, 0, 0, 0, 0, 0], "Ru from the precursor alone, if its residues can form solids, and its carbon graphite, with no barrier": [0, 0, 0, 0, 0, 0, 0], "C left in broken ligands by its first dose": [0.86, 0.71, 0.56, 0.35, 0.21, 0.14, 0.094], "at_275_°C_where_the_cycles_give_no_growth": {"left_on_each_nm2": {"O*": 9.4}}}, "rev-vdW-DF2, if every adsorbate crowds every other": {"50 to 275 °C": "no growth of Ru, with solid C favoured", "300 °C": "no growth of Ru, with solid RuO2 favoured", "325 to 375 °C": "self-limited growth, with solid C favoured", "400 to 475 °C": "no growth of Ru, with solid RuO2 favoured", "500 °C": "etching, with solid RuO2 favoured", "525 to 650 °C": "etching"}}, "one_simulated_cycle": {"about": "Cycle 3 of rev-vdW-DF2's simulation at 275 °C, on each nm². Only the largest amounts are given.", "doses": [{"dose": "Ru(acac)2(CO)2", "gases_given_off_less_taken_up": {"H2(g)": 18, "CO(g)": 16, "CO2(g)": 4.3, "Ru(acac)2(CO)2(g)": -2.9, "H2O(g)": 0.64}, "left_after_its_purge": {"O*": 4.5, "CHCC*": 3.8, "C*": 1.1, "CCO*": 0.69}}, {"dose": "O2", "gases_given_off_less_taken_up": {"O2(g)": -19, "CO2(g)": 14, "H2O(g)": 1.9, "H2(g)": 0.012}, "left_after_its_purge": {"O*": 13}}]}, "simulated_window_up_to_400_°C": {"rev-vdW-DF2": "150 to 400 °C", "r²SCAN+rVV10": "150 to 400 °C", "optB88-vdW": "150 to 400 °C", "RPBE": "none", "agreement": "The functionals disagree on whether there is one.", "rev-vdW-DF2, if every adsorbate crowds every other": "none", "what the precursor's own deposition leaves of each window if its carbon can also become graphite with no barrier": {"rev-vdW-DF2": "none", "r²SCAN+rVV10": "150 °C", "optB88-vdW": "none"}, "caveat": "Within rev-vdW-DF2's window, a long dose of the precursor by itself favours solid C. It might go on decomposing on that solid, which the model can't show, so a real window may end far lower.", "solids_within_a_cycle": "At 275 °C rev-vdW-DF2 favours solid C after Ru(acac)2(CO)2, by 0.64 eV an atom; and RuO2 after O2, by 0.70 eV an atom. The model keeps such atoms on top, for another dose to remove, so a real film may be less pure, or that solid."}}